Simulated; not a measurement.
{"step": "AlH2(acac)* → AlH2* + acac*", "abbreviations": {"acac": "acetylacetonate, C5H7O2"}, "face": "RuAl(110)", "about": "Part of a network of reactions for the thermal atomic layer deposition of RuAl on itself. The slab was cut from the crystal at rev-vdW-DF2's lattice (a = 2.993 Å), and is 6.3 Å thick, with its lowest 50% of atoms held and Al and Ru outermost. In rev-vdW-DF2 its surface energy is 42% above that of the lowest face that was tried, (100), at chemical potentials midway between those of the film's equilibria with its two neighbouring solids. In rev-vdW-DF2's tests of this slab with Cl, CO and an adatom, a finer k-mesh than the energies' moved an energy of adsorption by up to 0.007 eV (0.4%), a wider cell (where the site was the same) by 0.01 eV (0.6%), and more held layers by 0.05 eV (2.7%), where the percentages are of those energies' mean size. The clean slab has no moment in rev-vdW-DF2, but r²SCAN+rVV10 has a magnetic state that is 1 meV an atom lower, which isn't used.", "method": "Plane-wave PAW DFT in our DFT code. rev-vdW-DF2 made the structures and vibrations, from starts that learned potentials proposed, and r²SCAN+rVV10, optB88-vdW and RPBE are single points on those structures. optB88-vdW is close kin to rev-vdW-DF2, so their agreement shows little, and RPBE has no dispersion, so it binds large fragments too weakly. A star marks what is adsorbed. Each fragment is alone in its cell on a clean face, where a film that grows is crowded and rough. Energies are electronic, with no zero-point energy unless they say so. The slab is Al32Ru32, with its lowest 32 atoms held, in a cell of 1.01 nm² by 25 Å, with a dipole correction. Its k-mesh is 2×2 shifted for structures and 3×3 for energies, which are extrapolated from a Gaussian smearing of 0.2 eV. Each energy had a search for lower electronic states. rev-vdW-DF2's also tested for a magnet, and the other methods have spin only where it found one. Wavenumbers are with the slab held still, so by the reduced mass the stretch of a bond to one of its atoms is too low, by up to about half where that atom is much the lighter. Reactants and products are each at their lowest found, and apart, from runs that aren't among those timed here. Free molecules and solids were relaxed in rev-vdW-DF2 too, in cells and meshes of their own, and each method has one cutoff for them and the slab. Atoms count as bonded within 1.22 times the sum of their covalent radii plus 0.1 Å, and hollows of different stacking aren't told apart.", "search": "The learned potential PET-MAD began 64 scans, and refined the lowest. Another learned potential climbed from 32 copies of the lowest tops. DFT tried 3 of the lowest paths, and a lower one may exist. Moves between sites and conformers are taken to be faster than the step. One calculator jumped between all these structures, which is the likely cause of any warning on its trajectory's energy.", "known_errors": ["Against 15 barriers of small molecules on Ru, Rh, Ir and NiAl, derived from measurements (three are those of functionals that match molecular beams, one of them RPBE), the mean absolute error was 0.41 eV (46% of the mean size) in rev-vdW-DF2, 0.50 (55%) in r²SCAN+rVV10, 0.35 (39%) in optB88-vdW and 0.16 (18%) in RPBE. On average rev-vdW-DF2 put the 7 from the gas 0.56 eV (77%) too low, the 5 splittings on the surface 0.29 eV (31%) too low and the 3 recombinations 0.28 eV (22%) too high. In rev-vdW-DF2, 29 differences between them of over 0.2 eV (0.87 on average) were 58% off, and 86% had the right sign. So rev-vdW-DF2 missed our pass mark (0.2 eV and 25%, with differences under 50% off and 85% right in sign). RPBE met it. Trends between faces are barely tested. No measured case had a halogen, a precursor or a large ligand, or was on Mo or a silicide.", "In all 26 whole reactions that were checked against tabulated enthalpies (of metal halides, carbonyls and RuO₄), all four methods put the way from the gaseous precursor to the film too far uphill, by a mean 1.6 to 1.9 eV a molecule (47% to 57% of the mean size). Their spread doesn't show this error, and how it's shared among the steps is unknown.", "A random 162 steps were searched again on PET-MAD alone, about three times as hard and from another seed. In rev-vdW-DF2 its top was over 0.1 eV lower (about 14% of a typical barrier) in 24, and that much higher in 11. Only 10 of the lower ones were converged saddles that lead to the products, and those were at most 0.5 eV lower.", "As a test of the program alone, VASP made r²SCAN+rVV10 single points on the same structures for 1099 steps of smaller fragments without spin. Its barriers differed from our DFT code's by a mean 0.004 eV (0.6% of their mean size), and by at most 0.03."], "outcome": "On the lowest proposed path DFT couldn't converge this step's saddle, so the barrier is only an estimate, which may be too high or too low. The top is no stationary point: DFT relaxed it with its reacting coordinates held where PET-MAD's path was highest, and with springs on any other bond within the adsorbate that was about to part. ", "reaction_energy_eV": {"rev-vdW-DF2": 1.08, "r²SCAN+rVV10": 1.15, "optB88-vdW": 1.19, "RPBE": 2.13, "range": "1.05 eV, 76% of their mean size (0.11 eV without RPBE)", "signs": "agree"}, "in_rev-vdW-DF2": {"apart": {"AlH2(acac)*": "Al to 2 Al and 2 Ru; H to 1 Ru (×2)", "AlH2*": "Al to 2 Al and 2 Ru; H to 1 Ru", "acac*": "C to 1 Ru (×3); O to 1 Al; O to 1 Al and 1 Ru"}, "at_the_top": {"bonds_to_the_slab_Å": {"Al1–Ru(s)": [2.51, 2.57], "Al1–Al(s)": [2.65, 2.85], "C6–Ru(s)": [2.1], "O7–Al(s)": [2.01, 2.21], "O7–Ru(s)": [2.31], "C8–Ru(s)": [2.27], "C10–Ru(s)": [2.15], "O15–Al(s)": [1.89], "O15–Ru(s)": [2.19], "H16–Al(s)": [1.81]}, "own_bonds_Å": {"C2–C6": 1.49, "C6–O7": 1.39, "C6–C8": 1.43, "C8–C10": 1.48, "C10–C11": 1.51, "C10–O15": 1.37, "Al1–H16": 1.77, "Al1–H17": 1.6}, "bader_charge_e": -1.16, "bader_charges_e": {"Al1": 1.89, "C2": 0.03, "C6": 0.41, "O7": -1.27, "C8": -0.13, "C10": 0.45, "C11": 0.04, "O15": -1.24}, "work_function_eV": {"clean": 4.91, "with_it": 4.37}, "d_band_centre_of_the_bonded_atoms_when_clean_eV": -0.83, "largest_move_of_a_slab_atom_Å": 0.22, "wavenumbers_cm-1": "82 119 140 148 174 182 212 234 237 254 289 292 297 343 364 374 404 432 454 462 511 558 627 804 810 899 925 982 988 1003 1093 1100 1176 1210 1218 1244 1346 1350 1370 1404 1416 1420 1421 1820 2735 2914 2938 3002 3024 3032 3040", "structure_Å": "Al1 0.00 0.00 1.89; C2 -3.31 2.66 2.84; H3 -4.16 3.30 3.14; H4 -2.78 2.32 3.75; H5 -2.59 3.28 2.26; C6 -3.78 1.48 2.04; O7 -2.78 0.68 1.50; C8 -5.09 0.92 2.08; H9 -5.83 1.54 2.60; C10 -5.47 -0.51 2.06; C11 -6.28 -1.03 3.22; H12 -7.16 -0.39 3.40; H13 -6.62 -2.05 3.03; H14 -5.65 -1.02 4.13; O15 -4.55 -1.42 1.59; H16 1.48 -0.97 1.98; H17 -0.45 0.24 3.40; Al(s) -1.64 1.40 0.01; Al(s) 1.79 -0.98 0.20; Ru(s) -0.83 -1.16 -0.18; Ru(s) 0.86 1.52 -0.01; Ru(s) -4.36 1.51 0.02; Al(s) -3.34 -1.01 0.19; Ru(s) -6.04 -1.00 0.04"}}, "notes": ["No barrier was sought between the gas and its adsorbed state."], "run_times": ["a search for a fragment's poses with the learned potential PET-MAD (81 atoms): 667 s on 16 vCPUs (AMD EPYC).", "a search for a step's saddles with the learned potential PET-MAD (81 atoms): 2,737 s on 16 vCPUs (Intel Xeon).", "rev-vdW-DF2 search for a saddle and its ends in our DFT code, with the learned potential PET-MAD choosing the steps (81 atoms): 1,468 s on 16 vCPUs (Intel Xeon).", "rev-vdW-DF2 relaxation of a slab in our DFT code (64 atoms): 22 s on 16 vCPUs (AMD EPYC).", "rev-vdW-DF2 single point on a slab in our DFT code, with a search for lower electronic states, 3 runs (64 to 81 atoms): 15 to 615 s each on 16 vCPUs (AMD EPYC, Intel Xeon).", "r²SCAN+rVV10 single point on a slab in our DFT code, with a search for lower electronic states, 2 runs (64 to 81 atoms): 130 to 202 s each on 16 vCPUs (AMD EPYC, Intel Xeon).", "optB88-vdW single point on a slab in our DFT code, with a search for lower electronic states, 2 runs (64 to 81 atoms): 29 to 37 s each on 16 vCPUs (AMD EPYC).", "RPBE single point on a slab in our DFT code, with a search for lower electronic states, 2 runs (64 to 81 atoms): 24 to 30 s each on 16 vCPUs (AMD EPYC).", "searches for saddles and their ends with a learned potential, and not DFT (81 atoms): 21 s on one shared H100.", "rev-vdW-DF2 force constants of an adsorbate by finite differences in our DFT code, 3 runs (81 atoms): 277 to 740 s each on 16 vCPUs (AMD EPYC)."]}